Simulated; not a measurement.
{"formula": "Ag3Zn4", "space_group": "I4/mmm", "property": "Bader charges", "method": {"name": "r²SCAN, with Bader's analysis of the density", "program": "our DFT code", "known_error": "In our tests on over 100 crystals, our DFT code's and VASP's mean charges of an element differed by 0.01 e in the median, and by about 0.3 e at most, in perchlorates, where our DFT code's match a calculation with all the electrons."}, "notes": ["Sites are numbered by element in the order of the structure's list, and are given only where an element's atoms differ by 0.05 e or more.", "A Bader charge is not an oxidation state: in a salt it's usually smaller, and in an alloy it also counts how the atoms share the space.", "Our own script averages the atoms' charges, and gives any maximum of the density on a bond between two like atoms of a non-metal or metalloid to those atoms.", "Electrons between the atoms, as in an electride, count as an atom's unless the density has a maximum there."], "caution": "The crystal's structure or ground state is in some doubt; see the notes after the results.", "structure": {"cell": {"a": 2.912, "c": 25.39}, "sites": [["Ag", "2a", 0, 0, 0], ["Ag", "4e", 0, 0, 0.2908], ["Zn", "4e", 0, 0, 0.1376], ["Zn", "4e", 0, 0, 0.4276]], "relaxed_in": "r²SCAN", "starting_structure": "a calculated one from the Alexandria database"}, "values": {"mean_charges_e": {"Ag": -0.16, "Zn": 0.12}, "charges_of_unlike_sites_e": {"Ag1": -0.23, "Ag2": -0.12}, "mean_basin_volumes_Å3": {"Ag": 17.4, "Zn": 13.9}}, "ground_state": {"method": "r²SCAN", "program": "our DFT code", "energy_above_hull_meV_per_atom": 29, "magnetic_order": "none"}, "notes_on_the_results": {"notes": ["The remaining notes are on the crystal's structure and ground state.", "Another structure of this formula, one from OQMD in space group P6_3/m, lies 11 meV per atom below the crystal."]}, "run_times": {"this_property": ["Our DFT code, r²SCAN single point with Bader charges (7 atoms, 784 k-points): 30 s on 4 vCPUs (Intel Xeon)."]}}